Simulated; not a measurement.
{"formula": "ScRhGa", "space_group": "P-62m", "property": "plasma frequency and Fermi velocity", "method": {"name": "r²SCAN", "program": "The DFT code and BoltzTraP2 26.3.1", "known_error": "In our tests on 28 metals, its plasma frequencies missed the measured ones by 13% in the median and were mostly too high, most of all in the magnets Fe and FeSn, at 1.7 and 2.6 times the measured."}, "notes": ["BoltzTraP2 interpolated the bands from 760 irreducible k-points. The sums over the Fermi surface are at 300 K, without spin–orbit coupling. The plasma frequency is Drude's, unscreened. All electrons are taken to have one mean free path λ, which isn't calculated. Correlations that make electrons heavier are left out."], "caution": "The crystal's structure or ground state is in some doubt; see the notes after the results.", "values": {"plasma_frequency_eV": 3.21, "rms_fermi_velocity_1e5_m_per_s": 3.38, "resistivity_times_mean_free_path_1e-16_ohm_m2": 17.8, "lowest_plasma_frequency_eV": 2.7, "highest_plasma_frequency_eV": 4.05, "resistivity_times_mean_free_path_along_best_axis_1e-16_ohm_m2": 11.5, "resistivity_times_mean_free_path_along_worst_axis_1e-16_ohm_m2": 24.5}, "structure": {"cell": {"a": 7.005, "c": 3.549}, "sites": [["Sc", "3f", 0.4026, 0, 0], ["Rh", "1a", 0, 0, 0], ["Rh", "2d", "1/3", "2/3", 0.5], ["Ga", "3g", 0.7372, 0, 0.5]], "relaxed_in": "r²SCAN", "starting_structure": "a calculated one from the Alexandria database"}, "ground_state": {"method": "r²SCAN", "program": "dft", "energy_above_hull_meV_per_atom": 41, "magnetic_order": "none"}, "notes_on_the_results": {"notes": ["The plasma frequency is 2.70 eV in the ab plane and 4.05 along c, with a root mean square of 3.21. On their own k-mesh, these sums have 0.58 states per eV and atom at the Fermi level.", "The resistivity times λ is 24.5 × 10⁻¹⁶ Ω m² in the ab plane and 11.5 along c, with a harmonic mean of 17.8.", "The remaining notes are on the crystal's structure and ground state.", "Another structure of this formula, one built by analogy with a form of YRhGa, in space group Pnma, lies 22 meV per atom below the crystal."]}, "run_times": {"this_property": ["r²SCAN single point with band energies (9 atoms, 396 k-points, bands at 56 k-points): 15 s on 4 vCPUs (AMD EPYC).", "r²SCAN single point with band energies, 6 runs (9 atoms, 396 k-points): from 10 s (bands at 140 k-points) to 29 s (bands at 760 k-points) on 16 vCPUs (AMD EPYC), summing to 1.7 min.", "BoltzTraP2, band interpolation and Boltzmann transport, 4 runs (9 atoms, 7 bands): from 5 s (56 irreducible k-points) to 13 s (760 irreducible k-points) on 4 vCPUs (AMD EPYC), summing to 29 s.", "Together these used 30 vCPU-minutes."]}}